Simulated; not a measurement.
{"property": "capture of carriers at a defect's level", "host": "Hf₀.₅Zr₀.₅O₂ in hafnia's polar orthorhombic form, with Hf and Zr in alternate (001) planes", "formula": "HfZrO4", "space_group": "Pc", "defect": "Co on a site of Hf", "symbol": "Co_Hf", "level": "(-1/-2)", "series": ["Capture at the levels of Co_Hf in Hf₀.₅Zr₀.₅O₂ in hafnia's polar orthorhombic form, with Hf and Zr in alternate (001) planes", "Capture at the (-1/-2) level of Co_Hf in Hf₀.₅Zr₀.₅O₂ in hafnia's polar orthorhombic form, with Hf and Zr in alternate (001) planes, alone and with a neighbouring defect", "Capture at the (-1/-2) level of defects on a site of Hf in Hf₀.₅Zr₀.₅O₂ in hafnia's polar orthorhombic form, with Hf and Zr in alternate (001) planes", "Capture at the (-1/-2) level of Co on a cation's site, in several hosts"], "method": "Every value is calculated by DFT, and not measured, in our plane-wave PAW DFT code. Each is under its method's name: the screened hybrid HSE06; DD-r²SCAN, which is r²SCAN with a share of 1/ε∞ = 0.205 of unscreened exact exchange; the middle-range hybrid HISS; or plain r²SCAN, whose gap is too narrow. The cell has 144 sites, on r²SCAN's lattice, with one mean-value k-point and smooth cutoffs centred on 510 eV (HSE06 and HISS) and 540 eV (DD-r²SCAN and r²SCAN). Each charge's start came from a search of many sites, shapes and spins in r²SCAN and HSE06. HSE06 relaxed those starts. To find two states that a downhill path joins, one charge's structure is then given the other charge and relaxed. Each method relaxed both states at those spins, and followed each along the line through the minima, with closed shells kept unpolarised. Lower electronic states were searched for at both minima's structures, and not at the other points. The points take a looser SCF tolerance than the default, which moved a test's energy by under 0.2 meV. Where the carrier leaves its orbital on the defect, the difference of the two curves is extended as a straight line. Levels have Kumagai and Oba's correction (Phys. Rev. B 89, 195205), and count from that method's own band edges. The ions beyond the cell are added, as a second vibration that a point charge displaces, to the relaxation energies, Huang–Rhys factors, light, barriers and cross-sections. Cross-sections follow Alkauskas, Yan and Van de Walle (Phys. Rev. B 90, 075202), on each method's anharmonic curves. All take HSE06's electron–phonon coupling with the bands within 26 meV of the edge, uncorrected for the cell's charge, and a point charge's Sommerfeld factor at HSE06's harmonic mean mass. That analysis is by our own code. There is no spin–orbit coupling, dispersion term, vibrational entropy or narrowing of the gap by vibrations.", "lab_check": {"result": "This kind missed most of the marks that were set before it was compared with measurements. Only its levels passed. The figures are HSE06's, mostly for Si, Ge and GaN, and no gate oxide or silicon nitride was checked.", "levels": "Passed in HSE06 and DD-r²SCAN, and missed in the other two. 55 of 57 were found, and missed by 0.13 eV on average (10% of the gap), and by up to 0.67. DD-r²SCAN's missed by 0.13, HISS's by 0.18 and r²SCAN's by 0.28. Differences within a host missed by 0.14 eV, which is 90% of their mean size, though those over 0.2 eV had the right sign in 93% of pairs. The only three in oxides (Ga₂O₃ and ZnO) were all about 0.4 eV too shallow (34 to 71% of their depth). HSE06's gaps of GaN and AlN are 8% too narrow, and the other hybrids' 5 to 16% too wide. Oxides' gaps may be further off.", "relaxation_energies": "Missed. 20 were too large by 0.17 eV on average (53% of the measured mean), as an offset and not a factor, and the other hybrids' were larger still. In GaN about 0.07 eV of that comes from how the measured ones are defined. Changes within a host were good to 28%, and those over 0.1 eV had the right sign in 96% of pairs. Ten phonon energies were 37% too low, largely as they leave out the ions beyond the cell.", "light": "Missed. All 16 energies were too low, by 0.45 eV on average (17%; DD-r²SCAN's missed by 12% and HISS's by 11%) and by up to 1.3 in ZnO, though changes over 0.2 eV within a host all had the right sign. Ten widths in GaN were within 11% on average, but their order was unreliable.", "cross_sections": "Missed badly. 30 of 44 got a value. The 16 that release under three times their relaxation energy were off by a median factor of 10, and by up to 10⁵. The other 14 were off by a median factor of about 6,000, and by up to 10¹⁰ or more, nearly all too low, as were all 7 at attractive centres.", "barriers": "Missed. The cross-sections' own had a value for only 11, which missed by 0.02 eV on average, or as much as their size. Of the 16 classical barriers on the curves, 8 were under 0.1 eV, and the rest were 0.12 to 2.3 eV. So a high barrier or a small cross-section here doesn't show that the real capture is slow."}, "known_error": "A random sample, of 69 levels of 25 defects, was repeated in HSE06 in a cell about twice as large, at one k-point. In gaps over 2 eV the levels moved by 0.3% of the gap on average, the relaxation energies by 1.5% of their mean and the barriers by 5% of theirs. In narrower gaps those were 1.3%, 7% and 27%, the last mostly in a few cases. Cross-sections typically moved under twofold, but at worst by over 10⁵ (in Ge). By the later, fuller set of those repeats, about one in nine distances between the minima, and one in seven Huang–Rhys factors, moved by 10% or more. Searching 26 crossings in all coordinates changed their barriers by about 20% of their mean, and lowered 5 by over 0.1 eV. In a small cell, VASP's HSE06 repeated 172 sums of the two relaxation energies to 0.3% of their mean in the wider gaps, and to 0.5% in the narrower. In one more it ended in another electronic state, and was 55% higher. A barrier that rests on an extended curve is rough. Searching 47 defects again, with three times the random moves, found a state that was over 0.1 eV lower at 5 of their 154 stable charges (3%), all in oxides.", "definitions": "Q is the mass-weighted distance along the straight line from the higher charge's minimum (x = 0) to the lower's (x = 1). A charge's relaxation energy is its energy at the other's structure above its own minimum. Its phonon energy is from the cell's curvature along Q about that minimum, and its Huang–Rhys factor counts the phonons in its relaxation. A barrier on the curves is the least classical energy at which the two states meet, with the carrier at its band's edge. Tunnelling or a crossing off the line can make a real activation energy far lower, and a repulsive centre's field adds to it. Marcus's is (released − λ)²/4λ, for the mean relaxation energy λ, where the two are within twofold. A capture is inverted if it releases more than the final charge's relaxation energy. Light's energies are vertical ones, between the level and that band's edge. They're given where they lie in the gap and both charges keep the carrier on the defect, and don't show that it glows. A width is at half height, for a Gaussian. It takes one vibration along the line for all those in the cell, and so is narrower than they would give wherever soft and stiff ones both take part. A cross-section is for direct capture by many phonons alone, into one final structure, and is the coefficient over √(3kT/m), with the density-of-states mass. It leaves out capture through excited or hydrogen-like states, other vibrations, Auger capture and light, so a real one can be far larger. The carrier is taken to be in its band, though many oxides trap holes by themselves. A host's atom between the sites, with an empty site beside it, has sometimes just swung aside by about 1 Å, with its bonds whole. A small v is a vacancy.", "notes_with_values_in_HSE06_unless_they_name_another_method": ["In this host HSE06 traps a hole with no defect, about 0.35 eV from its band's edge. So a defect binds one only by as much as its level is deeper than that.", "Some of these results are doubtful; see the notes after them."], "band_gap_eV": {"HSE06": 5.62, "DD-r²SCAN": 6.33, "HISS": 6.49, "r²SCAN": 4.47}, "level_above_valence_band_eV": {"HSE06": 1.98, "DD-r²SCAN": 2.31, "HISS": 2.23, "r²SCAN": 1.61}, "distance_between_the_minima_u½Å": {"HSE06": 2.2, "DD-r²SCAN": 2.22, "HISS": 2.15, "r²SCAN": 2.2}, "longest_move_of_an_atom_Å": {"HSE06": 0.17, "DD-r²SCAN": 0.18, "HISS": 0.18, "r²SCAN": 0.16}, "part_of_each_relaxation_energy_from_ions_beyond_the_cell_eV": 0.29, "states": [{"charge": -1, "net_spin_μB": 4, "structure_in_HSE06": "One Co lies on a 7-fold site of Hf, with 6 O at 1.86 to 2.22 Å.", "relaxation_energy_eV": {"HSE06": 1.0, "DD-r²SCAN": 1.04, "HISS": 1.11, "r²SCAN": 0.84}, "phonon_energy_meV": {"HSE06": 39, "DD-r²SCAN": 39, "HISS": 42, "r²SCAN": 35}, "Huang_Rhys_factor": {"HSE06": 22.0, "DD-r²SCAN": 23.0, "HISS": 23.0, "r²SCAN": 19.0}}, {"charge": -2, "net_spin_μB": 3, "structure_in_HSE06": "One Co lies on a 7-fold site of Hf, with 7 O at 2.08 to 2.55 Å.", "relaxation_energy_eV": {"HSE06": 1.16, "DD-r²SCAN": 1.19, "HISS": 1.24, "r²SCAN": 1.03}, "phonon_energy_meV": {"HSE06": 38, "DD-r²SCAN": 38, "HISS": 40, "r²SCAN": 36}, "Huang_Rhys_factor": {"HSE06": 26.0, "DD-r²SCAN": 27.0, "HISS": 27.0, "r²SCAN": 24.0}}], "electron_capture": {"reaction": "Co_Hf(-1) + e⁻ → Co_Hf(-2)", "centre": "repulsive", "energy_released_eV": {"HSE06": 3.64, "DD-r²SCAN": 4.02, "HISS": 4.26, "r²SCAN": 2.85}, "barrier_rests_on_an_extended_curve_in": "HSE06, DD-r²SCAN, HISS and r²SCAN", "Marcus's_barrier_eV": {"HSE06": 1.52, "DD-r²SCAN": 1.89, "HISS": 2.04, "r²SCAN": 0.99}, "emitted_light_eV": {"HSE06": 2.48, "DD-r²SCAN": 2.83, "HISS": 3.03, "r²SCAN": 1.83}, "its_width_at_0_K_eV": {"HSE06": 0.57, "DD-r²SCAN": 0.58, "HISS": 0.6, "r²SCAN": 0.54}, "absorbed_light_that_frees_the_carrier_eV": {"HSE06": 4.63, "DD-r²SCAN": 5.06, "HISS": 5.37, "r²SCAN": 3.69}, "doubts_on_the_cross_section": "In HSE06 the capture releases over three times its relaxation energy, where one vibration gives far too little, and other routes usually take over.", "direct_multiphonon_cross_section_at_300_K_cm²": {"HSE06": "under 1e-24", "DD-r²SCAN": "under 1e-24", "HISS": "under 1e-24", "r²SCAN": "under 1e-24"}, "in_HSE06": {"coupling_eV_per_u½Å": 0.0097, "coupling_taken_at": "Co_Hf(-2)", "Sommerfeld_factor_at_300_K": 0.015}}, "hole_capture": {"reaction": "Co_Hf(-2) + h⁺ → Co_Hf(-1)", "centre": "attractive", "energy_released_eV": {"HSE06": 1.98, "DD-r²SCAN": 2.31, "HISS": 2.23, "r²SCAN": 1.61}, "barrier_rests_on_an_extended_curve_in": "DD-r²SCAN, HISS and r²SCAN", "Marcus's_barrier_eV": {"HSE06": 0.19, "DD-r²SCAN": 0.32, "HISS": 0.24, "r²SCAN": 0.12}, "emitted_light_eV": {"HSE06": 0.99, "DD-r²SCAN": 1.27, "HISS": 1.12, "r²SCAN": 0.77}, "its_width_at_0_K_eV": {"HSE06": 0.48, "DD-r²SCAN": 0.5, "HISS": 0.52, "r²SCAN": 0.45}, "absorbed_light_that_frees_the_carrier_eV": {"HSE06": 3.14, "DD-r²SCAN": 3.5, "HISS": 3.47, "r²SCAN": 2.64}, "doubts_on_the_cross_section": "With the coupling at Co_Hf(-2) instead, HSE06 gives 7.5e-18 cm². An attractive centre often captures much faster through its hydrogen-like states.", "direct_multiphonon_cross_section_at_300_K_cm²": {"HSE06": 7.4e-16, "DD-r²SCAN": 3.9e-17, "HISS": 5.3e-16, "r²SCAN": 7.1e-15}, "its_range_among_the_hybrids_in_decades": 1.3, "in_HSE06": {"coupling_eV_per_u½Å": 0.052, "coupling_taken_at": "Co_Hf(-1)", "Sommerfeld_factor_at_300_K": 18.0, "coefficient_at_300_K_cm³_per_s": 5.5e-09, "cross_section_cm²": {"150 K": 5.6e-16, "450 K": 1.4e-15}, "its_activation_energy_near_300_K_eV": 0.03}}, "agreement_between_methods": {"the_level_lies": {"in the gap's lower half": "HSE06, DD-r²SCAN, HISS and r²SCAN"}, "the_lower_barrier_on_the_curves_is": {"the hole's": "HSE06, DD-r²SCAN, HISS and r²SCAN"}, "the_electron's_capture_is": {"inverted": "HSE06, DD-r²SCAN, HISS and r²SCAN"}, "the_hole's_capture_is": {"inverted": "HSE06, DD-r²SCAN, HISS and r²SCAN"}, "range_of_λ_among_the_hybrids_as_percent_of_its_mean": 9}, "atoms_in_HSE06": {"orbital_that_takes_the_carrier": "By Löwdin's projections at x = 0.5 and one k-point, which can make like atoms differ, it has 87% on Co1 (mostly d), and 0% on the half of the atoms that is furthest from the defect.", "bonds_and_near_distances_that_change_most_Å_from_-1_to_-2": ["O1–Co1 1.858 → 2.077", "Zr1–O1 2.227 → 2.046", "O3–Co1 2.009 → 2.183", "O1–Hf1 2.194 → 2.073", "O2–Co1 2.004 → 2.126", "O8–Zr1 2.289 → 2.385"], "columns": "atom | place at x = 0, in Å from the defect's middle | move to x = 1, in Å | moments at x = 0 and 1, in μB | Bader charges likewise", "nearest_atoms": ["Co1 | 0.00 0.00 0.00 | -0.09 -0.12 -0.01 | 3.18 2.73 | 1.80 1.45", "O1 | -0.99 1.37 -0.77 | -0.07 0.13 -0.08 | 0.25 0.04 | -1.27 -1.34", "O2 | 0.41 0.84 1.77 | 0.02 0.00 0.04 | 0.11 0.04 | -1.31 -1.33", "O3 | 1.63 0.85 -0.82 | -0.01 0.05 -0.09 | 0.12 0.03 | -1.32 -1.35", "O4 | -1.50 -1.14 1.08 | -0.05 -0.03 0.06 | 0.07 0.03 | -1.34 -1.36", "O5 | 1.13 -1.50 1.16 | 0.00 -0.09 0.04 | 0.07 0.03 | -1.34 -1.36", "O6 | 0.89 -1.52 -1.35 | 0.08 -0.07 -0.04 | 0.07 0.03 | -1.36 -1.38", "O7 | -1.88 -1.33 -1.51 | 0.05 0.04 0.04 | 0.00 0.01 | -1.33 -1.35", "Zr1 | -0.44 2.48 -2.63 | -0.03 -0.03 0.05 | 0.01 0.01 | 2.74 2.73", "Hf1 | -2.76 2.47 -0.07 | 0.03 0.01 -0.03 | 0.01 0.00 | 2.77 2.76", "O8 | 1.14 3.52 -3.91 | 0.02 0.02 -0.02 | 0.00 0.00 | -1.39 -1.39"]}, "curves_in_HSE06": {"columns": "x | Q in u½Å | the cell's energy in eV above its own minimum, of Co_Hf(-1) | of Co_Hf(-2). Brackets mark a point that the curve leaves out, as one charge's electrons are changing their state there or before it, and a dash one that wasn't obtained.", "points": ["-1.49 | -3.28 | 2.628 | –", "-1.14 | -2.51 | 1.427 | (4.332)", "-0.78 | -1.72 | 0.627 | (2.922)", "-0.42 | -0.92 | 0.165 | 1.798", "0.00 | 0.00 | 0.000 | 0.870", "0.25 | 0.55 | 0.052 | 0.482", "0.50 | 1.10 | 0.197 | 0.211", "0.75 | 1.65 | 0.420 | 0.052", "1.00 | 2.20 | 0.711 | 0.000", "1.41 | 3.10 | 1.318 | 0.138", "1.85 | 4.08 | 2.209 | 0.603", "2.30 | 5.06 | 3.348 | 1.411", "2.74 | 6.04 | (4.330) | 2.619"]}, "host_crystal": {"primitive_cell_Å": ["0.0000 5.0511 0.0000", "-0.0077 0.0000 5.0781", "5.2654 0.0000 -0.0080"], "supercell_matrix": [[-2, 1, -1], [1, -2, -1], [-1, -2, 1]], "nearest_image_Å": 12.5, "means_over_directions_in_r²SCAN": {"optical_permittivity": 4.88, "static_permittivity": 23.6, "mean_longitudinal_optical_phonon_meV": 83}, "masses_of_one_band_and_valley_in_HSE06": {"electron": {"density_of_states": 1.8, "harmonic_mean": 1.8}, "hole": {"density_of_states": 2.5, "harmonic_mean": 1.7}}}, "notes_on_the_results": {"notes_with_values_in_HSE06_unless_they_name_another_method": ["In HSE06, DD-r²SCAN and r²SCAN a second electron changes its orbital between the two states, so a real capture probably passes through an excited state."]}, "run_times": ["HSE06 relaxation and search for lower electronic states in our DFT code, 3 runs (144 atoms): 40 to 87 s each on one H100.", "HSE06 in our DFT code: both charges' relaxations, the points of both curves, and the searches for lower electronic states (144 atoms): 417 s on one H100.", "HSE06 relaxation of the perfect supercell, and band edges in the primitive cell, in our DFT code (144 atoms): 24 s on one H200.", "HSE06 electron–phonon couplings with the band edges in our DFT code (144 atoms): 221 s on one H100.", "DD-r²SCAN in our DFT code: both charges' relaxations, the points of both curves, and the searches for lower electronic states (144 atoms): 444 s on one H100.", "DD-r²SCAN relaxation of the perfect supercell, and band edges in the primitive cell, in our DFT code (144 atoms): 24 s on one H200.", "HISS in our DFT code: both charges' relaxations, the points of both curves, and the searches for lower electronic states (144 atoms): 456 s on one H100.", "HISS relaxation of the perfect supercell, and band edges in the primitive cell, in our DFT code (144 atoms): 34 s on one H200.", "r²SCAN in our DFT code: both charges' relaxations, the points of both curves, and the searches for lower electronic states (144 atoms): 2,055 s on 32 vCPUs (Intel Xeon).", "r²SCAN relaxation of the perfect supercell, and band edges in the primitive cell, in our DFT code (144 atoms): 17 s on 32 vCPUs (AMD EPYC)."]}